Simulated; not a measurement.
{"formula": "Cs2PdAs2", "space_group": "Cmcm", "property": "electric field gradients and quadrupole couplings", "method": {"name": "r²SCAN+rVV10", "program": "dft", "known_error": "In our tests on 74 crystals, 83 quadrupole couplings of various elements lay typically 10% from the measured ones, and within 25% four times in five, though small ones can be far off."}, "notes": ["The gradients are for atoms at rest. Vzz is the tensor's principal value of largest size. A coupling is the size of eQVzz/h, for the isotope's tabulated quadrupole moment Q (Stone, IAEA, INDC(NDS)-0833, 2021). A site's number counts its element's sites in the structure's order."], "caution": "Some of these results are doubtful; see the notes after them.", "values": {"sites": {"Cs1": {"Vzz_1e21_V_per_m2": 7.83, "asymmetry": 0.58, "isotope": "133Cs", "quadrupole_coupling_size_MHz": 0.649, "highest_NQR_line_MHz": 0.134}, "Cs2": {"Vzz_1e21_V_per_m2": 6.8, "asymmetry": 0.84, "isotope": "133Cs", "quadrupole_coupling_size_MHz": 0.564, "highest_NQR_line_MHz": 0.112}, "Pd": {"Vzz_1e21_V_per_m2": null}, "As": {"Vzz_1e21_V_per_m2": 14.0, "asymmetry": 0.05, "Vzz_axis": "at 18° to its shortest bond (to As)", "isotope": "75As", "quadrupole_coupling_size_MHz": 106, "highest_NQR_line_MHz": 52.8}}}, "structure": {"cell": {"a": 6.997, "b": 14.956, "c": 6.332}, "sites": [["Cs", "4c", 0, 0.2081, 0.25], ["Cs", "4c", 0, 0.5893, 0.25], ["Pd", "4a", 0, 0, 0], ["As", "8g", 0.1714, 0.8979, 0.25]], "relaxed_in": "r²SCAN+rVV10", "starting_structure": "a calculated one from the Materials Project"}, "ground_state": {"method": "r²SCAN+rVV10", "program": "dft", "energy_above_hull_meV_per_atom": 0, "magnetic_order": "none"}, "notes_on_the_results": {"notes": ["In 10²¹ V/m², Vzz comes out as +2.51 (asymmetry 0.71) at Pd. That isn't given as a value, since it's what is left of large parts that cancel, on which our codes have disagreed.", "Among the atoms of As, Vzz lies along 2 different directions.", "By Löwdin's projections, As's p orbital along the axis of Vzz holds 1.02 electrons, and the two across it 1.30 each on average. These counts move charge from anions to cations, so they compare only between sites with like neighbours, and to about 0.03 electron. In our tests such counts followed large changes of a gradient, but not always those of about 10%.", "Where the asymmetry is near 1, Vzz's sign and axis say little.", "The remaining notes are on the crystal's structure and ground state.", "At its size, the gap in r²SCAN+rVV10 is typically 20 to 40% too narrow, by our tests, and can be under half the real one."]}, "run_times": {"this_property": ["r²SCAN+rVV10 single point with electric field gradients (10 atoms, 120 k-points): 21 s on 4 vCPUs (AMD EPYC).", "r²SCAN+rVV10 single point (10 atoms, 120 k-points): 37 s on 4 vCPUs (AMD EPYC).", "Together these used 3.9 vCPU-minutes."]}}